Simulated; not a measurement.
{"formula": "ErPdBi", "space_group": "F-43m", "property": "the elastic constants, and the bulk, shear and Young's moduli", "method": {"name": "small strains, starting from the crystal as relaxed in OFR2", "program": "VASP 6.6.1", "run_in": "OFR2", "as_run": ["VASP strained the relaxed crystal, in OFR2."], "in_general": "The cell is strained slightly along each independent direction, its atoms are relaxed, and the elastic constants are read from the stresses, in the ground state's own method and magnetic order. The moduli are Hill's means for a dense polycrystal at 0 K. They say how a perfect crystal gives at first, and nothing of when it yields or breaks. Our DFT code, VASP or ABINIT gives the forces and stresses, and our own scripts fit the constants to them. Outside our DFT code they also relax the atoms, and they correct VASP's stress for its cutoff.", "caveats": ["Our PAW files hold the 4f electrons of Er in the core, as those of a trivalent ion, so its 4f moments and levels are left out unless a method treats that shell by name."]}, "notes": ["VASP strained the relaxed crystal, in OFR2."], "structure": {"cell": {"a": 6.586}, "sites": [["Er", "4a", 0, 0, 0], ["Pd", "4c", 0.25, 0.25, 0.25], ["Bi", "4b", 0.5, 0.5, 0.5]], "relaxed_in": "OFR2", "starting_structure": "a calculated one from the Materials Project"}, "values": {"bulk_modulus_in_GPa": 94, "shear_modulus_in_GPa": 43, "Young's_modulus_in_GPa": 113}, "notes_on_the_results": {"notes": ["Elastic constants in GPa (atoms relaxed under strains of about 2%): C₁₁ = 147, C₁₂ = 67.0, C₄₄ = 45.7.", "A polycrystal, by Hill's mean: bulk modulus 93.7 GPa, shear modulus 43.4 GPa, Young's modulus 113 GPa, Poisson's ratio 0.30."]}, "run_times": {"this_calculation": ["The learned potential PET-OMat, finite-difference Hessian to precondition DFT's relaxation, 2 runs (3 atoms): 10 to 11 s each on 4 vCPUs (Intel Xeon).", "VASP, OFR2 relaxation in a fixed cell for the elastic constants, 2 runs (3 atoms, 16×16×16 k-mesh, 3 steps): 18 to 28 min each on 32 vCPUs (AMD EPYC).", "Together these used 25 vCPU-hours."]}}